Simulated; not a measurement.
{"formula": "BiMgIO6", "space_group": "P312", "property": "elastic stiffness", "method": {"name": "r²SCAN, from the stresses under strains of about 1% with the atoms relaxed, at 0 K", "program": "dft", "known_error": "In our tests of r²SCAN on semiconductors and insulators without moments, the bulk modulus was typically 6% from the measured one (167 crystals), and the shear modulus 4%, mostly too high (57)."}, "notes": ["The constants are the independent ones, in Voigt's notation, with x along a and y in the plane of a and b.", "The first three moduli are a polycrystal's, as Hill's means of Reuss's and Voigt's bounds, and they give the sound speeds and the Debye temperature. The hydrostatic bulk modulus is a single crystal's, in the limit of zero pressure. The minimum conductivity is Cahill's estimate of what vibrations alone would carry in the same solid fully disordered, at high temperature, and isn't the crystal's.", "An elastically stable crystal can still have unstable vibrations.", "The values leave out spin–orbit coupling.", "The remaining notes are on the crystal's structure and ground state.", "With spin–orbit coupling a gap in r²SCAN is usually too narrow, so it needn't be nearer the real one than the gap without."], "structure": {"cell": {"a": 5.225, "c": 4.936}, "sites": [["Bi", "1a", 0, 0, 0], ["Mg", "1d", "1/3", "2/3", 0.5], ["I", "1f", "2/3", "1/3", 0.5], ["O", "6l", 0.3796, 0.0252, 0.7151]], "relaxed_in": "r²SCAN", "starting_structure": "a calculated one from the Alexandria database"}, "values": {"bulk_modulus_GPa": 130, "shear_modulus_GPa": 59.3, "young_modulus_GPa": 154, "poisson_ratio": 0.3, "elastically_stable": true, "elastic_constants_GPa": {"C11": 224, "C12": 104, "C13": 87.8, "C33": 175, "C44": 70.7, "C15": -24.9}, "density_g_per_cm3": 6.49, "hydrostatic_bulk_modulus_GPa": 129, "bulk_modulus_bounds_GPa": [129, 131], "shear_modulus_bounds_GPa": [55.2, 63.3], "universal_anisotropy_index": 0.76, "bulk_over_shear_modulus": 2.19, "young_moduli_along_x_y_z_GPa": [144, 144, 128], "linear_compressibilities_along_x_y_z_per_TPa": [2.08, 2.08, 3.62], "longitudinal_sound_speed_km_per_s": 5.67, "transverse_sound_speed_km_per_s": 3.02, "mean_sound_speed_km_per_s": 3.38, "debye_temperature_K": 428, "minimum_lattice_thermal_conductivity_W_per_m_K": 1.2}, "ground_state": {"method": "r²SCAN", "program": "dft", "energy_above_hull_meV_per_atom": 0, "magnetic_order": "none"}, "notes_on_the_results": {"notes": ["The remaining notes are on the crystal's structure and ground state.", "Without spin–orbit coupling, a wide gap in r²SCAN of an oxide of Bi is typically within about 10% of the measured edge of absorption."]}, "run_times": {"this_property": ["r²SCAN relaxation in a fixed cell for the elastic constants, 4 runs (9 atoms, 6×6×6 k-mesh): from 12 s (7 steps) to 28 s (6 steps) on 16 vCPUs (Intel Xeon), summing to 80 s.", "r²SCAN relaxation in a fixed cell for the elastic constants (9 atoms, 6×6×6 k-mesh, 2 steps): 17 s on 4 vCPUs (Intel Xeon).", "Together these used 22 vCPU-minutes."]}}